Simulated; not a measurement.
{"formula": "Y3Ir6P5", "space_group": "Pmmn", "property": "plasma frequency and Fermi velocity", "method": {"name": "r²SCAN", "program": "The DFT code and BoltzTraP2 26.3.1", "known_error": "In our tests on 28 metals, its plasma frequencies missed the measured ones by 13% in the median and were mostly too high, most of all in the magnets Fe and FeSn, at 1.7 and 2.6 times the measured."}, "notes": ["BoltzTraP2 interpolated the bands from 3840 irreducible k-points. The sums over the Fermi surface are at 300 K, without spin–orbit coupling. The plasma frequency is Drude's, unscreened. All electrons are taken to have one mean free path λ, which isn't calculated. Correlations that make electrons heavier are left out."], "values": {"plasma_frequency_eV": 2.27, "rms_fermi_velocity_1e5_m_per_s": 3.09, "resistivity_times_mean_free_path_1e-16_ohm_m2": 31.9, "lowest_plasma_frequency_eV": 0.99, "highest_plasma_frequency_eV": 2.89, "resistivity_times_mean_free_path_along_best_axis_1e-16_ohm_m2": 19.7, "resistivity_times_mean_free_path_along_worst_axis_1e-16_ohm_m2": 139}, "structure": {"origin_choice": 2, "cell": {"a": 3.839, "b": 12.06, "c": 9.88}, "sites": [["Y", "2a", 0.25, 0.25, 0.2306], ["Y", "4e", 0.25, 0.5985, 0.2592], ["Ir", "2b", 0.25, 0.75, 0.0196], ["Ir", "2b", 0.25, 0.75, 0.5229], ["Ir", "4e", 0.25, 0.0823, 0.475], ["Ir", "4e", 0.25, 0.5498, 0.8883], ["P", "2a", 0.25, 0.25, 0.6155], ["P", "4e", 0.25, 0.1304, 0.9691], ["P", "4e", 0.25, 0.579, 0.6592]], "relaxed_in": "r²SCAN", "starting_structure": "a calculated one from the Alexandria database"}, "ground_state": {"method": "r²SCAN", "program": "dft", "energy_above_hull_meV_per_atom": 86, "magnetic_order": "none"}, "notes_on_the_results": {"notes": ["The plasma frequency is 2.89 eV along b, 2.46 along a and 0.99 along c, with a root mean square of 2.27. On their own k-mesh, these sums have 0.34 states per eV and atom at the Fermi level.", "The resistivity times λ is 19.7 × 10⁻¹⁶ Ω m² along b, 27.6 along a and 139 along c, with a harmonic mean of 31.9."]}, "run_times": {"this_property": ["r²SCAN single point with band energies, 17 runs (28 atoms, 96 k-points): from 21 s (bands at 90 k-points) to 2.6 min (bands at 640 k-points) on 16 vCPUs, summing to 21 min.", "BoltzTraP2, band interpolation and Boltzmann transport, 5 runs (28 atoms): from 3 s (9 bands, 90 irreducible k-points) to 18 s (10 bands, 1,428 irreducible k-points) on 4 vCPUs (AMD EPYC), summing to 35 s.", "BoltzTraP2, band interpolation and Boltzmann transport (28 atoms, 10 bands, 3,840 irreducible k-points): 55 s on 32 vCPUs (Intel Xeon).", "Together these used 6.1 vCPU-hours."]}}